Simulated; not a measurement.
{"formula": "Rb2PdBi2", "space_group": "Cmcm", "property": "band gap", "method": {"name": "HSE06, without phonons or spin–orbit coupling, but for the values that name the coupling", "program": "dft", "known_error": "In our tests on nine compounds of Pd, Pt or Ir without moments, none an oxide, fluoride or chloride, HSE06 missed the measured gap by 0.3 eV on average, either way."}, "notes": ["HSE06's band edges were sought on its k-mesh, at points where the ground state's bands lie at or near their edges, and where its own levels pointed to a narrower gap. So a place that symmetry doesn't fix is usually taken from those bands, and is only rough.", "The change that spin–orbit coupling makes to the gap is from HSE06 made self-consistent with it.", "Coordinates of k are in the reciprocal axes of the conventional cell."], "structure": {"cell": {"a": 7.284, "b": 14.94, "c": 6.667}, "sites": [["Rb", "4c", 0, 0.192, 0.25], ["Rb", "4c", 0, 0.6033, 0.25], ["Pd", "4a", 0, 0, 0], ["Bi", "8g", 0.2041, 0.8931, 0.25]], "relaxed_in": "r²SCAN+rVV10", "starting_structure": "a calculated one, made by putting other elements into a structure from the Materials Project or the Crystallography Open Database and relaxing it with the learned potential PET-OMat"}, "values": {"band_gap_eV": 0.83, "gap_type": "indirect", "valence_top_at": "near k = (0, 1, 0.48)", "conduction_bottom_at": "near k = (0.47, 0.08, 0.02)", "least_direct_gap_eV": 1.06, "least_direct_gap_at": "near k = (0.47, 0.08, 0.02)", "band_gap_with_spin_orbit_eV": 0.62, "least_direct_gap_with_spin_orbit_eV": 1.04}, "ground_state": {"method": "r²SCAN+rVV10", "program": "dft", "energy_above_hull_meV_per_atom": 0, "band_gap_eV": 0.62, "band_gap_with_spin_orbit_eV": 0.52, "magnetic_order": "none"}, "notes_on_the_results": {"notes": ["The coupling changes the ground state's gap by at most a third, and on average narrows its direct gaps by under a third of the least one, so the bands are taken not to be inverted by it."]}, "run_times": {"this_property": ["HSE06 single point with band energies, 2 runs (10 atoms): 28 s (3×3×3 k-mesh, bands at 10 k-points) and 29 s (48 k-points, bands at 8 k-points) on 16 vCPUs (Intel Xeon).", "HSE06+SOC single point with band energies (10 atoms, 3×3×3 k-mesh, bands at 3 k-points): 2.8 min on 32 vCPUs (Intel Xeon).", "Together these used 1.7 vCPU-hours."]}}